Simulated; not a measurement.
{"material": "amorphous Sb₁₁Se₈₂S₇", "family": "infrared chalcogenide glasses", "design": {"base": "Se", "second": "S", "second_percent": 7, "third": "Sb", "third_percent": 11, "fourth": null, "fourth_percent": 0}, "nominal_atomic_percent": {"S": 7.0, "Sb": 11.0, "Se": 82.0}, "method": "One cell of this glass. A learned potential (a NEP) made a melt of about 100 atoms at 1400 K. The DFT code then cooled it on r²SCAN+rVV10's own forces, from 1200 to 300 K at 14 K/ps under 0.3 GPa, at Γ, with large-core PAW datasets, a cutoff of 300 eV, a smearing of 0.15 eV, steps of 7 fs and a loose convergence of the electrons. It then relaxed the atoms and the volume at 0 K, with its usual datasets. One cell's values scatter about the glass's. The load was chosen to bring six trial glasses near their measured densities when a learned potential cooled them. So fast a quench leaves more disorder than a real glass has, and the composition may really crystallise or unmix. The DFT code calculated the cells in r²SCAN+rVV10 at Γ, without spin. A cell counts as relaxed if no force is over 0.15 eV/Å. A learned potential proposes how the ions follow a strain or a field, and directions in which it slides are pinned. That can leave one cell's modulus a fifth too high. The moduli are Voigt's averages, an upper bound. Neighbours are counted within 0.4 Å of the sum of their covalent radii but not across four-membered rings, and their means are over the atoms. The mean bond length averages each kind of bond's median. The formation energy is from the elements' crystals, in the same build and at the same cutoff but on their own k-meshes, with no correction. The electrons' responses are plain r²SCAN's. ε∞ and the Born charges are by perturbation theory, on a shifted 2×2×2 mesh. The spectrum is the DFT code's, of independent electrons on a 2×2×2 mesh, with the empty bands raised by HSE06's shift. Tauc's line is fitted where α is 100,000 to 400,000 per cm. The index is at 1550 nm, from that spectrum alone. The index leaves out the defects' absorption, below the Tauc gap or under 0.25 eV in r²SCAN. From that cut up to the foot of the range of Tauc's fit, or to 0.2 eV above the cut if that is higher, ε₂ is capped by a curve of Tauc's form, (1 − cut/E)², which is scaled to meet the spectrum there, so that ε₂ falls to zero with no step. That shape is a choice. The cut, and the share of ε₂ that the cap keeps, are the whole glass's. A nearly gapless cell's index can be a fifth from the others'. In plain r²SCAN this cell's gap is 1.35 eV at Γ, but 1.02 eV on the spectrum's mesh, so a gap at Γ overstates its band gap.", "check_against_measurements": "None of these values has been checked against measurements.", "atoms_in_the_cell": {"S": 7, "Sb": 10, "Se": 80}, "density_g_per_cm3": 4.326, "youngs_modulus_gpa": null, "mean_coordination": 2.103, "mean_bond_length_angstrom": 2.412, "formation_energy_ev_per_atom": 0.02, "static_dielectric_constant": 10.691, "refractive_index": 2.746, "tauc_gap_ev": 1.52, "bulk_modulus_gpa": null, "shear_modulus_gpa": null, "electronic_dielectric_constant": 7.879, "hse06_gap_between_levels_at_gamma_ev": 1.832, "failures": [], "structure_relaxed_by_dft": {"cubic_cell_side_angstrom": 14.388, "positions_angstrom": {"S": [[2.762, 13.01, 0.408], [10.328, 12.923, 10.191], [10.188, 7.62, 12.493], [12.975, 5.984, 0.053], [14.171, 2.784, 10.371], [8.167, 8.297, 4.552], [8.203, 7.134, 12.923]], "Sb": [[13.74, 6.981, 2.197], [14.141, 6.371, 5.963], [13.99, 13.078, 7.919], [11.919, 11.192, 10.949], [11.479, 13.609, 2.679], [2.797, 6.272, 3.313], [1.965, 8.444, 8.802], [6.142, 11.705, 4.751], [11.553, 0.627, 10.514], [13.412, 2.615, 7.92]], "Se": [[11.486, 4.664, 1.012], [10.67, 9.456, 9.395], [1.964, 10.258, 6.939], [1.894, 8.502, 12.248], [8.703, 1.023, 7.054], [0.279, 11.945, 4.604], [1.166, 3.784, 14.066], [4.217, 3.699, 4.257], [7.596, 11.934, 1.29], [2.131, 7.355, 5.803], [10.429, 6.725, 6.824], [12.71, 2.624, 1.383], [3.058, 1.416, 9.302], [13.565, 9.882, 4.295], [9.72, 13.476, 6.203], [11.79, 5.508, 10.286], [2.709, 2.49, 0.866], [5.246, 8.679, 2.596], [6.601, 13.849, 9.199], [2.612, 2.034, 4.452], [4.407, 13.414, 5.601], [7.488, 13.923, 2.82], [7.966, 3.704, 4.547], [11.696, 14.223, 5.189], [7.496, 11.851, 8.398], [14.071, 13.155, 2.663], [4.938, 13.226, 10.87], [13.686, 7.656, 8.466], [6.22, 12.465, 13.902], [1.842, 10.287, 10.612], [2.678, 4.146, 12.272], [5.065, 8.236, 9.013], [7.489, 3.905, 13.965], [10.547, 4.06, 11.683], [7.095, 5.362, 1.387], [0.779, 4.306, 7.105], [9.773, 2.994, 3.336], [11.655, 3.841, 4.763], [0.617, 0.848, 6.906], [10.749, 4.355, 6.802], [10.428, 11.219, 2.886], [7.391, 10.136, 11.201], [11.265, 0.44, 13.086], [4.292, 4.321, 7.246], [14.284, 10.492, 0.259], [13.184, 1.759, 13.675], [11.333, 10.322, 4.871], [4.785, 2.03, 7.852], [4.754, 6.366, 10.566], [8.292, 6.573, 9.794], [6.409, 1.113, 1.588], [1.635, 7.987, 1.642], [9.231, 3.022, 10.062], [8.864, 6.987, 1.375], [4.291, 1.048, 11.291], [8.364, 1.931, 0.413], [8.226, 7.05, 7.469], [2.036, 12.259, 8.234], [12.432, 9.586, 7.86], [3.261, 5.16, 9.222], [7.084, 1.723, 5.5], [5.119, 9.98, 10.57], [7.318, 4.481, 10.081], [10.354, 11.096, 13.042], [13.809, 12.468, 13.543], [3.525, 0.062, 3.626], [4.147, 4.239, 1.429], [9.606, 6.875, 3.61], [5.754, 10.809, 7.196], [14.096, 8.763, 13.018], [13.98, 14.026, 10.369], [0.539, 4.923, 3.356], [4.151, 11.361, 14.274], [1.601, 13.424, 12.986], [4.132, 10.358, 3.804], [6.179, 7.381, 4.343], [14.025, 4.937, 10.805], [4.171, 5.484, 13.42], [10.914, 9.012, 14.02], [7.222, 9.08, 13.3]]}}, "notes_on_the_results": {"why_null": "Values of youngs_modulus_gpa, bulk_modulus_gpa and shear_modulus_gpa that aren't known to be sound are left out."}, "run_times": ["melt and quench on a learned NEP in LAMMPS, and an anneal on PET-MAD-S 1.6, of which only 4 hot melts are used here, 6 runs (97 to 104 atoms): 846 to 1,011 s each on 4 vCPUs (Intel Xeon).", "r²SCAN+rVV10 dynamics in the DFT code, for one of a quench's four stages, 16 runs (97 to 104 atoms): 258 to 425 s each on one H100.", "r²SCAN+rVV10 relaxation, 4 runs (97 to 104 atoms): 146 to 227 s each on 8 vCPUs (AMD EPYC, Intel Xeon).", "r²SCAN optical spectrum and HSE06 levels in the DFT code, 4 runs (97 to 104 atoms): 169 to 449 s each on 16 vCPUs (Intel Xeon).", "r²SCAN+rVV10 elastic constants in the DFT code, with the ions' moves proposed by the learned potential PET-MAD-S 1.6, 4 runs (97 to 104 atoms): 231 to 739 s each on 16 vCPUs (AMD EPYC, Intel Xeon).", "r²SCAN response to a field in the DFT code, 4 runs (97 to 104 atoms): 22 to 31 s each on one H100.", "r²SCAN+rVV10 force constants in the DFT code, along moves proposed by the learned potential PET-MAD-S 1.6, 4 runs (97 to 104 atoms): 220 to 482 s each on 16 vCPUs (Intel Xeon)."]}